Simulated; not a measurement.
{"formula": "MoF5", "space_group": "C2/m", "property": "relaxed structure and ground state", "method": {"name": "PBE", "program": "VASP 6.6.1", "in_general": "The crystal is relaxed with density functional theory in VASP, a plane-wave PAW code, using PBE, a GGA functional, with spin. DFT starts from a learned potential's guess (PET-MAD or PET-OMat) where that lies near the starting structure, and from the starting structure too where the guess goes far. A few collinear magnetic orders are tried wherever a moment survives, and the relaxation keeps the starting symmetry unless such an order lowers it. All this is at 0 K, for perfectly ordered crystals, without zero-point energy, spin–orbit coupling, a Hubbard U or long-range dispersion forces. VASP gives the energies, forces and stresses, and our own optimiser moves the atoms and the cell, with the stress corrected for the finite cutoff."}, "caution": "Some of these results are doubtful; see the notes after them.", "values": {"volume_Å3_per_atom": 19.89, "density_g_per_cm3": 2.66, "formation_energy_eV_per_atom": -2.489, "band_gap_eV": 0.38, "least_direct_gap_eV": 0.4, "magnetic_order": "ferrimagnetic", "net_spin_moment_μB_per_formula_unit": 0.0, "largest_atomic_spin_moment_μB": 0.44}, "structure": {"cell": {"a": 10.471, "b": 14.897, "c": 6.128, "beta": 86.9}, "sites": [["Mo", "4g", 0, 0.1968, 0], ["Mo", "4i", 0.2536, 0, 0.7729], ["F", "4i", 0.1538, 0, 0.5374], ["F", "4i", 0.3002, 0, 0.0561], ["F", "8j", 0.0737, 0.1763, 0.2588], ["F", "8j", 0.1148, 0.2834, 0.8966], ["F", "8j", 0.1271, 0.0988, 0.8855], ["F", "8j", 0.1346, 0.411, 0.3265]], "relaxed_in": "PBE", "starting_structure": "a calculated one from the Materials Project", "before_relaxation": {"space_group": "C2/m", "cell": {"a": 9.505, "b": 14.109, "c": 5.052, "beta": 96.62}, "sites": [["Mo", "4g", 0, 0.2069, 0], ["Mo", "4i", 0.2596, 0, 0.7422], ["F", "4i", 0.1328, 0, 0.4434], ["F", "4i", 0.3372, 0, 0.0886], ["F", "8j", 0.1055, 0.1878, 0.3192], ["F", "8j", 0.1186, 0.2966, 0.8807], ["F", "8j", 0.1272, 0.1024, 0.8696], ["F", "8j", 0.1272, 0.4053, 0.3667]]}}, "notes_on_the_results": {"notes": ["Relaxed MoF₅: space group C2/m, 24 atoms in the primitive cell, 19.89 Å³ per atom, 2.66 g/cm³", "Neighbours: Mo1 has 6 F (2 at 1.83, 2 at 1.85 and 2 at 2.07 Å) [MoF₆ octahedron, uneven bonds, angles 83 to 97°]. Mo2 has 6 F (2 at 1.83, 2 at 1.85 and 2 at 2.07 Å) [MoF₆ octahedron, uneven bonds, angles 83 to 97°]. F1, F2, F3, F4 and F6 have 1 Mo at 1.83 to 1.85 Å. F5 has 2 Mo at 2.07 Å (179° apart).", "The strongest bonds, judged by their lengths, form separate Mo₄F₂₀ groups, and the shortest contact between those is F–F at 3.25 Å.", "DFT ends in this structure from a learned potential's guess, which lay near the starting structure.", "Formation energy: −2.489 eV per atom, from bcc Mo (space group Im-3m) and F₂ molecules.", "Magnetism: ferrimagnetic, with no net moment. Its opposed Mo moments are equal, as in an antiferromagnet, and it counts as ferrimagnetic only because no symmetry relates their sites. Spins are opposed in all of the Mo1–Mo2 pairs at 4.15 Å and in all at 5.42 Å. The pairs that F bridges at over 140° are Mo–F–Mo at 4.15 Å (179°), all opposed. The moments within atomic spheres, whose radii are about 0.4 of each atom's shortest bond and so grow with it, are Mo1 0.44, Mo2 −0.44, F4 0.06, F6 −0.06 μB.", "No state is clearly lower than this one, of those found from 18 collinear starts. On the structure to which parallel spins first relaxed, rougher runs with fewer k-points give the states these energies in meV per Mo, by the share of pairs that are opposed: all of Mo1–Mo2 at 4.15 Å, all at 5.43 Å and all of Mo2–Mo2 at 6.00 Å, −42; this order (all of Mo1–Mo2 at 4.15 Å, all at 5.43 Å and none of Mo2–Mo2 at 6.00 Å), −42; all of Mo1–Mo2 at 4.15 Å, half at 5.43 Å and none of Mo2–Mo2 at 6.00 Å, −42; parallel, 0. With each relaxed and with the full k-points, this state lies 42 meV per Mo below parallel spins. The list leaves out further states, from −42 up. In the list, the state at 0 is a metal.", "Band gap (PBE): 0.38 eV, from the top of the valence bands at Γ in the spin of the negative moments to the bottom of the conduction bands at Γ in the other. The least direct gap within one spin is 0.40 eV, at the zone-boundary point k = (0.5, 0.5, 0.5). Here k is in the reciprocal axes of the conventional cell."], "on_the_method": {"caveats": ["Its layers, chains or molecules are all but unbound in this functional, so its volume probably depends on where the relaxation stopped."]}}, "run_times": {"this_calculation": ["VASP, PBE single point, 22 runs (light settings): from 81 s (24 atoms, 16 k-points, spin-polarised) to 15 min (48 atoms, 24 k-points, spin-polarised) on 32 vCPUs, summing to 2.3 h.", "The learned potential PET-OMat, finite-difference Hessian to precondition DFT's relaxation, 7 runs: from 12 s (24 atoms) to 19 s (48 atoms) on 4 vCPUs (AMD EPYC), summing to 1.8 min.", "VASP, PBE relaxation, 7 runs (spin-polarised): from 9.7 min (24 atoms, 24 k-points, 6 steps) to 76 min (24 atoms, 72 k-points, 24 steps) on 32 vCPUs, summing to 4.0 h.", "VASP, PBE single point with band energies (24 atoms, 48 k-points, bands at 166 k-points, spin-polarised): 15 min on 32 vCPUs (AMD EPYC).", "Together these used 208 vCPU-hours."]}}